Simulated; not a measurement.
{"formula": "Cs2SnPoSe2", "space_group": "C2/m", "property": "Bader charges", "method": {"name": "r²SCAN+rVV10, with Bader's analysis of the density", "program": "our DFT code", "known_error": "In our tests on over 100 crystals, our DFT code's and VASP's mean charges of an element differed by 0.01 e in the median, and by about 0.3 e at most, in perchlorates, where our DFT code's match a calculation with all the electrons."}, "notes": ["Sites are numbered by element in the order of the structure's list, and are given only where an element's atoms differ by 0.05 e or more.", "A Bader charge is not an oxidation state: in a salt it's usually smaller, and in an alloy it also counts how the atoms share the space.", "Our own script averages the atoms' charges, and gives any maximum of the density on a bond between two like atoms of a non-metal or metalloid to those atoms.", "The values leave out spin–orbit coupling.", "The remaining notes are on the crystal's structure and ground state.", "Nearly all the compounds of Po from which the hull is built are copies of like elements' compounds, so a missing competing phase is likelier than usual.", "Without spin–orbit coupling, the gap in r²SCAN+rVV10 of a compound of Pb, Bi or Po can be far wider than the real one, as it is in PbTe and Bi₂Te₃.", "With spin–orbit coupling a gap in r²SCAN+rVV10 is usually too narrow, so it needn't be nearer the real one than the gap without."], "values": {"mean_charges_e": {"Cs": 0.79, "Sn": 1.03, "Po": -0.69, "Se": -0.96}, "charges_of_unlike_sites_e": {"Se1": -0.91, "Se2": -1.01}, "mean_basin_volumes_Å3": {"Cs": 41.1, "Sn": 24.1, "Po": 57.1, "Se": 43.7}}, "structure": {"cell": {"a": 14.533, "b": 7.658, "c": 10.772, "beta": 123.2}, "sites": [["Cs", "4i", 0.0811, 0, 0.3622], ["Cs", "4i", 0.2723, 0, 0.1396], ["Sn", "4i", 0.3844, 0, 0.8106], ["Po", "4i", 0.4096, 0, 0.5718], ["Se", "4g", 0, 0.2488, 0], ["Se", "4i", 0.1973, 0, 0.7631]], "relaxed_in": "r²SCAN+rVV10", "starting_structure": "a guess, made by putting other elements into another crystal's structure, with its cell estimated from like compounds, by learned potentials and a fit to DFT's volumes"}, "ground_state": {"method": "r²SCAN+rVV10", "program": "our DFT code", "energy_above_hull_meV_per_atom": 11, "magnetic_order": "none"}, "run_times": {"this_property": ["Our DFT code, r²SCAN+rVV10 single point with Bader charges (12 atoms, 100 k-points): 24 s on 16 vCPUs (Intel Xeon)."]}}